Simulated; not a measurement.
{"formula": "Rb2Pt(OH)6", "space_group": "P-3", "property": "band gap", "method": {"name": "HSE06, without phonons or spin–orbit coupling, but for the values that name the coupling", "program": "dft", "known_error": "We have no test on such crystals, and in our tests on nine compounds of Pd, Pt or Ir without moments, none an oxide, fluoride or chloride, HSE06 missed the measured gap by 0.3 eV on average, either way."}, "notes": ["If this gap lies between the filled and the empty d levels of Pt, excitations within that shell can absorb light far below it.", "The change that spin–orbit coupling makes to the gap is from HSE06 made self-consistent with it."], "caution": "The crystal's structure or ground state is in some doubt; see the notes after the results.", "structure": {"cell": {"a": 6.46, "c": 4.535}, "sites": [["Rb", "2d", "1/3", "2/3", 0.1819], ["Pt", "1a", 0, 0, 0], ["O", "6g", 0.101, 0.2947, 0.7487], ["H", "6g", 0.0825, 0.8006, 0.5942]], "relaxed_in": "r²SCAN+rVV10", "starting_structure": "a calculated one, made by putting other elements into a structure from the Materials Project or the Crystallography Open Database and relaxing it with the learned potential PET-OMat"}, "values": {"band_gap_eV": 4.66, "gap_type": "direct", "valence_top_at": "L", "conduction_bottom_at": "L", "least_direct_gap_eV": 4.66, "band_gap_with_spin_orbit_eV": 4.65, "least_direct_gap_with_spin_orbit_eV": 4.65}, "ground_state": {"method": "r²SCAN+rVV10", "program": "dft", "energy_above_hull_meV_per_atom": 6, "band_gap_eV": 3.21, "band_gap_with_spin_orbit_eV": 3.18, "magnetic_order": "none"}, "notes_on_the_results": {"notes": ["The valence bands are as high at H, to within 0.01 eV.", "The remaining notes are on the crystal's structure and ground state.", "The crystal lies 6 meV per atom above another structure of this formula, one built by analogy with a form of K₂PtO₆H₆, in space group R-3."]}, "run_times": {"this_property": ["HSE06 single point with band energies, 2 runs (15 atoms, 36 k-points): 9 s (bands at 2 k-points) and 11 s (bands at 3 k-points) on 16 vCPUs.", "HSE06+SOC single point with band energies (15 atoms, 36 k-points, bands at 2 k-points): 47 s on 16 vCPUs (AMD EPYC).", "Together these used 18 vCPU-minutes."]}}